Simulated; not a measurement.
{"formula": "Rb3MoF6", "space_group": "P2_1/c", "property": "refractive index and optical absorption", "method": {"name": "r²SCAN+U by independent particles, moved to HSE06's gap, without excitons, local fields, phonons or spin–orbit coupling", "program": "dft", "known_error": "We have no test on magnets, and in our tests on 54 other crystals with direct gaps over 1.2 eV, it missed the refractive index measured below the gap by 3% on average."}, "notes": ["In a magnet one shift for all transitions is crude, and those within an ion's own shell, which colour many such crystals, are missing.", "The onsets share the error of HSE06's gap. In our one test on a magnet of a 4d or 5d metal HSE06's gap was about 2 eV wider than the measured one, and in 44 magnetic insulators of 3d metals it missed by 0.7 eV on average.", "The remaining notes are on the crystal's structure and ground state.", "The gap in r²SCAN+U may be too narrow, but a U on Mo or W can also open a gap in a crystal that is really a metal.", "r²SCAN+U can choose the wrong magnetic order, or give one to a crystal that really has none."], "caution": "The crystal's structure or ground state is in some doubt; see the notes after the results.", "values": {"refractive_index_at_long_wavelengths": 1.49, "electronic_permittivity": 2.23, "refractive_index_at_589_nm": 1.5, "birefringence_at_long_wavelengths": 0.002, "birefringence_at_589_nm": 0.003, "abbe_number": 69, "onset_of_direct_absorption_at_1_per_μm_eV": 7.01, "onset_above_band_gap_eV": 3.04, "onset_of_direct_absorption_at_10_per_μm_eV": 8.31, "direct_absorption_at_589_nm_per_μm": 0, "efficiency_of_an_ideal_solar_cell_0.5_μm_thick_by_direct_absorption_percent": 0.0}, "structure": {"cell": {"a": 6.426, "b": 6.676, "c": 11.18, "beta": 125.03}, "sites": [["Rb", "2a", 0, 0, 0], ["Rb", "4e", 0.2335, 0.0501, 0.7487], ["Mo", "2d", 0.5, 0, 0.5], ["F", "4e", 0.1979, 0.1738, 0.4578], ["F", "4e", 0.2745, 0.746, 0.4408], ["F", "4e", 0.3814, 0.0428, 0.2863]], "relaxed_in": "r²SCAN+U (U = 2.7 eV on Mo)", "starting_structure": "a calculated one from the Alexandria database"}, "ground_state": {"method": "r²SCAN+U", "program": "dft", "energy_above_hull_meV_per_atom": 0, "magnetic_order": "ferromagnetic", "kind_of_order_is_decided_in_this_method": false}, "notes_on_the_results": {"notes": ["Every transition is moved down by 0.02 eV, which makes the least direct gap 3.98 eV, as in HSE06. That is also its band gap, to within 0.02 eV.", "The transition across r²SCAN+U's least direct gap, at Γ, is forbidden or nearly so: its Kane energy 2|p|²/m is under 0.01 eV. No transition at that point up to 3.0 eV higher has a mean Kane energy of 1 eV.", "Direct absorption that is under 1 per μm, but can still matter in a thick piece, begins at the least direct gap of 3.98 eV.", "The polarisations' onsets lie close together: their spread, from where one reaches 1 per μm to where all do, is 0.05 eV.", "Up to 11 eV, the mean ε₂, smoothed by 0.1 eV, has peaks of 3.0 at 8.7 eV, 2.6 at 9.7 eV and 2.1 at 10.6 eV.", "The remaining notes are on the crystal's structure and ground state.", "The magnetic order is undecided, since the lowest states are too close to rank with confidence.", "The gap depends on the order: in r²SCAN+U and on the same k-points, another state, with opposed spins and no net moment, has a gap that is 0.09 eV wider."]}, "run_times": {"this_property": ["HSE06 single point with band energies (20 atoms, 18 k-points, bands at 7 k-points, spin-polarised): 24 s on 16 vCPUs (AMD EPYC).", "PBEsol+U single point (20 atoms, 8 k-points, spin-polarised): 8 s on 4 vCPUs (Intel Xeon).", "HSE06 single point (20 atoms, 18 k-points, spin-polarised): 52 s on 16 vCPUs (Intel Xeon).", "r²SCAN+U single point with independent-particle optics (20 atoms, 100 k-points, 50-point k-mesh for the optics, 172 bands, k·p interpolation between the k-points, spin-polarised): 78 s on 16 vCPUs (Intel Xeon).", "r²SCAN+U single point with independent-particle optics (20 atoms, 100 k-points, 1 k-point for the optics, 51 empty bands, spin-polarised): 73 s on 16 vCPUs (Intel Xeon).", "Together these used 61 vCPU-minutes."]}}